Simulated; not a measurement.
{"formula": "Rb4Fe2S5", "space_group": "P-1", "property": "magnetic ground state among collinear orders", "method": {"name": "r²SCAN+rVV10", "program": "dft", "known_error": "On insulators without a U in our tests, it told rightly whether a magnet has a net moment or is an antiferromagnet in 124 of 135, missed measured ordered moments by 0.4 μB on average, and gave an order to 9 of 22 that really have none. Its competing phases and elements may have used one too. Put on one zero, their energies agreed within 0.13 meV per atom in nine of ten, but about one magnetic run in fifty ended in another state."}, "notes": ["The moments are spins alone, and a site's is that within a sphere whose radius is about 0.4 of its atom's shortest bond.", "A label such as Fe1 counts that element's sites, in the structure's order.", "Without a U, the gap in r²SCAN+rVV10 of a compound with moments on an open d shell can be several times too narrow."], "caution": "Some of these results are doubtful; see the notes after them.", "structure": {"cell": {"a": 7.27, "b": 8.558, "c": 10.34, "alpha": 77.73, "beta": 85.51, "gamma": 81}, "sites": [["Rb", "2i", 0.0492, 0.1101, 0.2538], ["Rb", "2i", 0.2188, 0.575, 0.3713], ["Rb", "2i", 0.4033, 0.7902, 0.9898], ["Rb", "2i", 0.4161, 0.8342, 0.5838], ["Fe", "2i", 0.0915, 0.4188, 0.9043], ["Fe", "2i", 0.2689, 0.2341, 0.7174], ["S", "2i", 0.0861, 0.1614, 0.9025], ["S", "2i", 0.1476, 0.1975, 0.5368], ["S", "2i", 0.2034, 0.4485, 0.0932], ["S", "2i", 0.2694, 0.5023, 0.7226], ["S", "2i", 0.4491, 0.909, 0.259]], "relaxed_in": "r²SCAN+rVV10", "starting_structure": "a calculated one from the Materials Project"}, "values": {"magnetic_order": "antiferromagnetic", "kind_of_order_is_decided_in_this_method": true, "net_moment_μB_per_formula_unit": 0.0, "site_moments_μB": {"Fe1": [3.32, -3.32], "Fe2": [3.44, -3.44], "S1": [0.04, -0.04], "S2": [0.16, -0.16], "S4": [0.04, -0.04], "S5": [0.16, -0.16]}, "list_of_orders": [{"order": "the ground state's order (spins opposed in all of the Fe1–Fe1 pairs at 2.79 Å, all of the Fe1–Fe2 pairs at 2.86 Å, all of the Fe2–Fe2 pairs at 6.69 Å and all at 6.78 Å)", "energy_meV_per_magnetic_atom": -442}, {"order": "spins opposed in all of the Fe1–Fe1 pairs at 2.79 Å, all of the Fe1–Fe2 pairs at 2.86 Å, none of the Fe2–Fe2 pairs at 6.69 Å and all at 6.78 Å", "energy_meV_per_magnetic_atom": -438}, {"order": "spins opposed in all of the Fe1–Fe1 pairs at 2.79 Å, all of the Fe1–Fe2 pairs at 2.86 Å, none of the Fe2–Fe2 pairs at 6.69 Å and none at 6.78 Å", "energy_meV_per_magnetic_atom": -438}, {"order": "parallel spins", "energy_meV_per_magnetic_atom": 0}]}, "ground_state": {"method": "r²SCAN+rVV10", "program": "dft", "energy_above_hull_meV_per_atom": 0}, "notes_on_the_results": {"notes": ["By their coarse meshes of k-points, the list's energies can be several meV off.", "Spins are opposed in all of the Fe1–Fe1 pairs at 2.79 Å and in all of the Fe1–Fe2 pairs at 2.86 Å. The spins form alternating (−1 1 1) layers, 2.1 to 2.6 Å apart.", "This is the lowest state found from 43 collinear starts. The list's distances and energies, per Fe, are from rougher runs with fewer k-points, on one structure close to the final one. With the two compared states relaxed and with the full k-points, this state lies 363 meV per Fe below parallel spins. The list leaves out further states, from −300 up."]}}